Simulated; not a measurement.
{"formula": "Fr2TlYBr6", "space_group": "Fm-3m", "property": "electric field gradients and quadrupole couplings", "method": {"name": "r²SCAN+rVV10", "program": "dft", "known_error": "In our tests on 74 crystals, 83 quadrupole couplings of various elements lay typically 10% from the measured ones, and within 25% four times in five, though small ones can be far off."}, "notes": ["The gradients are for atoms at rest. Vzz is the tensor's principal value of largest size. A coupling is the size of eQVzz/h, for the isotope's tabulated quadrupole moment Q (Stone, IAEA, INDC(NDS)-0833, 2021).", "Spin–orbit coupling is left out, which can move the gradients at and beside Tl. In our tests it moved some heavy elements' by next to nothing, and Bi's in Bi₂Se₃ by over half.", "The remaining notes are on the crystal's structure and ground state.", "Nearly all the compounds of Fr from which the hull is built are copies of like elements' compounds, so a missing competing phase is likelier than usual.", "The gap of a halide in r²SCAN+rVV10 is typically 25 to 35% too narrow, by our tests.", "With spin–orbit coupling a gap in r²SCAN+rVV10 is usually too narrow, so it needn't be nearer the real one than the gap without."], "structure": {"cell": {"a": 11.778}, "sites": [["Fr", "8c", 0.25, 0.25, 0.25], ["Tl", "4a", 0, 0, 0], ["Y", "4b", 0.5, 0.5, 0.5], ["Br", "24e", 0.265, 0, 0]], "relaxed_in": "r²SCAN+rVV10", "starting_structure": "a guess, made by putting other elements into another crystal's structure, with its cell estimated from like compounds, by learned potentials and a fit to DFT's volumes"}, "values": {"sites": {"Fr": {"Vzz_1e21_V_per_m2": 0.0}, "Tl": {"Vzz_1e21_V_per_m2": 0.0}, "Y": {"Vzz_1e21_V_per_m2": 0.0}, "Br": {"Vzz_1e21_V_per_m2": 8.86, "asymmetry": 0.0, "Vzz_axis": "along ⟨100⟩ (towards a neighbouring Y)", "isotope": "79Br", "quadrupole_coupling_size_MHz": 66.1, "highest_NQR_line_MHz": 33.1}}}, "ground_state": {"method": "r²SCAN+rVV10", "program": "dft", "energy_above_hull_meV_per_atom": 27, "magnetic_order": "none"}, "notes_on_the_results": {"notes": ["Among the atoms of Br, Vzz lies along 3 different directions.", "By Löwdin's projections, Br's p orbital along the axis of Vzz holds 1.74 electrons, and the two across it 1.89 each on average. These counts move charge from anions to cations, so they compare only between sites with like neighbours, and to about 0.03 electron. In our tests an imbalance of under 0.2 electron followed the gradient poorly."]}, "run_times": {"this_property": ["r²SCAN+rVV10 single point with electric field gradients (10 atoms, 5×5×5 k-mesh): 24 s on 4 vCPUs (Intel Xeon).", "r²SCAN+rVV10 single point (10 atoms, 5×5×5 k-mesh): 36 s on 4 vCPUs (Intel Xeon).", "Together these used 4.0 vCPU-minutes."]}}